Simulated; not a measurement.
{"formula": "InP", "space_group": "F-43m", "property": "point defect", "of": {"defect": "Cu on In's site"}, "method": {"name": "HSE06 supercell at one k-point, with the atoms relaxed from where r²SCAN+rVV10 left them after a search in PBEsol, and corrected for its size, with r²SCAN+rVV10's changes of energy in a larger supercell of 128 atoms", "program": "VASP 6.6.1, with our DFT code for the band gap and the permittivities, our DFT code for the step to the valence-band top, and pydefect 0.10.1 for the correction", "known_error": "Twelve levels of V to Ni in five semiconductors, none an oxide or halide, lay 0.2 eV too near the valence band on average and up to 0.75; those tests had no larger supercell and no relaxation in the hybrid. This method failed a later check on 3d metals on a host atom's site, though it would have passed without the cases in Ge. It missed 10 of 29 measured levels, and we allowed at most a fifth. With each missed one put at a band edge, it was off by 22% of the gap on average, and a guess of mid-gap by 22%. That leaves out 16 more, which it hadn't settled or hadn't been run for. Of the 14 in hosts other than Ge it missed 1, and was off by 9%, against that guess's 22%. Any check of this hybrid's levels against measurement, here or in the notes, used r²SCAN's step from the supercell's highest filled level to the valence-band top. None was repeated with the hybrid's own step, which is used here. That step is calculated in our DFT code, and is taken to be the same in VASP."}, "notes": ["Charges from 0 to −4 were calculated, in a supercell of 54 atoms whose images lie 12.5 Å apart. There, at one mean-value k-point, away from Γ, VASP relaxed 16 defect structures with PBEsol, and then, with r²SCAN+rVV10, the best at each charge that the defect held. A relaxation stops, often at its first step in the second functional, once it is predicted to gain under 4 meV more in the first or 8 meV in the second, and that gain is counted. One that runs out of steps may have up to 50 meV left. The size correction (after Kumagai and Oba) uses a static permittivity of 12.5.", "Each charge's spin was chosen at a k-point that splits degenerate levels, and in PBEsol unless another came close there, so a higher one may be the true one. Only the nearest neighbours are listed, so longer bonds may be left out."], "caution": "Some of these results are doubtful; see the notes after them.", "values": {"host_band_gap_eV": 1.42, "stable_charges": [0, -1, -2], "further_charges_may_be_stable": true, "transition_levels": [{"charges": "0/-1", "above_valence_band_eV": null, "below_conduction_band_eV": null}, {"charges": "-1/-2", "above_valence_band_eV": 0.71, "below_conduction_band_eV": 0.7}], "capture_of_a_carrier": {"charge_before": -2, "captures": "hole", "zero_phonon_line_eV": 0.71, "relaxation_energy_eV": null, "mean_phonon_energy_meV": null, "huang_rhys_factor": null, "classical_barrier_to_nonradiative_capture_eV": null, "emission_peak_if_radiative_eV": null, "emission_width_at_300_K_eV": null}}, "structure": {"cell": {"a": 5.886}, "sites": [["In", "4a", 0, 0, 0], ["P", "4c", 0.25, 0.25, 0.25]], "relaxed_in": "r²SCAN+rVV10", "starting_structure": "a measured one from the Crystallography Open Database"}, "ground_state": {"method": "r²SCAN+rVV10", "program": "our DFT code", "energy_above_hull_meV_per_atom": 0, "magnetic_order": "none"}, "notes_on_the_results": {"notes": ["VASP then relaxed the perfect cell and three of the defect's structures in HSE06, on the same lattice but without dispersion forces. The perfect cell's atoms hardly moved. The valence-band top is the perfect cell's highest level, moved by HSE06's own step from its k-point to the true top, and the gap of 1.4 eV is HSE06's by our DFT code. The step from the perfect cell's highest filled level to the valence-band top is 0.14 eV, by two HSE06 runs in our DFT code on r²SCAN+rVV10's structures: the perfect supercell at its one k-point, and the crystal's own cell on a k-mesh. Having only one k-point shifts that level, usually downwards through the exact exchange, and counting the step from it cancels that error.", "A carrier is widely spread in the hybrid. In so small a cell its exchange with itself and the size correction then make its level too deep, so that isn't settled. In our tests such acceptors came out 0.15 to 0.35 eV deeper than measured.", "With r²SCAN+rVV10, VASP also relaxed the states that are stable or nearly so in a larger supercell, of 128 atoms whose images lie 16.6 Å apart, and corrected them likewise. That changed their energies by +0.01 eV at 0, +0.07 eV at −1 and −0.01 eV at −2. HSE06 wasn't run in that cell, and its energies at those charges are given the same changes.", "As the Fermi level rises through the gap, the defect's charge goes from 0 to −1, then −2. (0/−1) isn't settled, and came out 0.24 eV above the valence-band top and 1.17 eV below the conduction-band bottom. (−1/−2) lies 0.71 eV above the valence-band top and 0.70 eV below the conduction-band bottom. No positive state was found to be stable in the gap.", "Counting from the valence-band top, the study from r²SCAN+rVV10's energies, in the same gap, has (0/−1) at 0.16 eV; (−1/−2) at 0.84 eV.", "At a charge of −2, it has 4 P at 2.33 Å, where In had 4 P at 2.55 Å. At a charge of −1, with one unpaired electron and 66% of the atoms' spin on one Cu and two P, it has 4 P at 2.36 Å, where In had 4 P at 2.55 Å. At a charge of 0, with two unpaired electrons and 52% of the atoms' spin on one Cu and two P, it has 4 P at 2.33 to 2.40 Å, where In had 4 P at 2.55 Å.", "The defect's own relaxation in HSE06 gained 0.05 eV at 0, 0.04 eV at −1 and 0.03 eV at −2. At a charge of 0 a carrier has a wide orbital, which in so small a cell gains up to 0.10 eV too much by exchange with itself, so it may be bound that much less.", "At a charge of −2 the defect can capture a hole from the valence-band top, which frees 0.71 eV. The energy that the atoms then give to phonons is uncertain, since before they move the captured carrier may lie partly in a band, so it isn't given, and nor is what follows from it. Any error in HSE06's gap passes into these energies. Transitions within Cu's own d or f shells weren't calculated. In our one test, HSE06 put the emission of C in GaN 0.6 eV too low.", "Where Cu has a partly filled d or f shell, its levels are less sure, since its starting structures and spins come from semilocal functionals, and a hybrid too can misplace such a shell. No run was made at a positive charge, since the search stops where PBEsol shows no level of the defect's own for more holes, so such a state isn't ruled out.", "In r²SCAN another spin lay about as low at a charge of 0. The hybrid may not have been run with that spin, so such a charge may be more stable than it seems here.", "The functionals r²SCAN+rVV10, HSE06 and DD-RSH-CAM agree that this defect can turn negative (an acceptor level), and that it is stable at a charge of 0, −1 and −2. A level counts here however deep it is, and needn't dope the crystal. Further charges may be stable in each. The one level that can be compared is (−1/−2): r²SCAN+rVV10, HSE06 and DD-RSH-CAM put it 59%, 50% and 84% of the way up their gaps, and differ by 34% of the gap. Levels that aren't settled in HSE06 or DD-RSH-CAM are left out of this comparison, and the functionals may differ more on those. These results aren't independent: each hybrid starts from r²SCAN+rVV10's structures and spins and tries no other charge, and r²SCAN+rVV10 takes HSE06's band edges. In this comparison HSE06's valence-band top rests on its own step from the supercell's k-point, and DD-RSH-CAM's on r²SCAN's, which can by itself part their levels.", "The remaining notes are on the crystal's structure and ground state.", "At its size, the gap in r²SCAN+rVV10 is typically 20 to 40% too narrow, by our tests, and can be under half the real one."]}, "run_times": {"this_property": ["Our DFT code, r²SCAN single point, 2 runs (2 atoms): 2 s (6×6×6 k-mesh) and 3 s (9×9×9 k-mesh) on 4 vCPUs (Intel Xeon).", "Our DFT code, r²SCAN single point with band energies, 3 runs (2 atoms): from 4 s (7×7×7 k-mesh, bands at 4 k-points) to 7 s (6×6×6 k-mesh, bands at 45 k-points) on 4 vCPUs, summing to 17 s.", "Our DFT code, HSE06 single point with band energies (2 atoms, 7×7×7 k-mesh, bands at 2 k-points): 11 s on 16 vCPUs (AMD EPYC).", "Our DFT code, r²SCAN DFPT Γ-point phonons, permittivity and Born charges with their ground state (2 atoms, 432 k-points, 2,000-point k-mesh for the density and further k-points of its own for the field's response): 14 s on 4 vCPUs (AMD EPYC).", "pydefect, finite-size charge corrections, 22 runs: 2 to 3 s each on 4 vCPUs (AMD EPYC), summing to 57 s.", "Our DFT code, HSE06 single point of the perfect supercell for the step to the valence-band top (54 atoms, 1 k-point): 25 s on 16 vCPUs (Intel Xeon).", "Our DFT code, HSE06 single point with band edges for the step to the valence-band top (2 atoms, 576 k-points): 11 s on 16 vCPUs (Intel Xeon).", "Its runs, timed or not, include those on the perfect crystal, and the semilocal search for the defect's structures."]}}